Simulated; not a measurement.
{"material": "Ti2Pd3", "space_group": "Cmcm (63)", "method": "Plane-wave PAW DFT in our DFT code, on a perfect, fully ordered crystal, which may really be disordered, or stable only at another pressure or temperature. The main method, r²SCAN, relaxed it at 0 K within its space group, and searched its primitive cell for a lower electronic or magnetic state. Its Fermi surface is in r²SCAN, PBEsol, LAK (the meta-GGA of Lebeda, Aschebrock and Kümmel), HSE06 and r²SCAN with spin–orbit coupling, all from that structure and any moments, with no further search. Spin–orbit coupling is left out unless it's named. The interpolated bands were cut into sheets at a row of energies, for a thermal mean at 295 K, and Chambers's formula was summed over the electrons' semiclassical orbits on them, without magnetic breakdown. Except in any section on phonons, the scattering isn't calculated. Every state is assumed to have either the same mean free path λ or the same relaxation time, whose size then cancels from the weak-field Hall coefficient. In r²SCAN, PBEsol, LAK, HSE06 and r²SCAN with spin–orbit coupling the sheets are the program's coarser ones, since the run with the usual ones failed. The Hall tensors for assumed scattering in r²SCAN, PBEsol, LAK, HSE06 and r²SCAN with spin–orbit coupling, at 295 K, and any bands' parts of them, come instead from further runs, in which our own code summed the weak-field limit of Chambers's formula over the sheets' triangles, with no orbits. Those sheets were cut at the usual accuracy, though in HSE06 without the program's optional refinement.", "definitions": "The Hall tensor R is that of E = (R B) × J, and is negative for electrons. Its mean is a third of its trace. The Hall density is 1/|eR|, from that mean, and counts the carriers only for a single round pocket. ρλ is the resistivity times an equal path, and its mean is that of the mean conductivity. The Hall mobility is the size of the mean R over the mean resistivity, so in an anisotropic metal it mixes directions. It's left out where the anisotropy is extreme, or puts it above the mobility for every choice of axes. The ballistic conductance is per area of the named plane. x lies along a, y in the plane of a and b, and z at right angles to both.", "tests": "Our tests, as shares of a Hall tensor's largest component (or of 0.5e-10 m³/C, if that is more), for assumed scattering: in the main method, finer meshes and sheets moved about 4,000 metals' tensors at 0 K by a median 0.3%, about one in 100 by over 10%, and the worst by 56%. Our own sum over the triangles stands in for the orbits where the usual sheets failed, where ρλ differs over tenfold between directions, or where the tensors at 0 and 295 K lie very far apart. In PBEsol, VASP with BoltzTraP2 repeated 131 cells of up to 8 atoms within a median 2.5% for equal paths and 5% for equal times, though a tenth were over about 20% off, and the worst 73%. The finer settings moved the mean transverse magnetoresistance at 100 T nm by a median 0.3% of itself and up to 20%, where it's over 0.001%. HSE06's k-mesh is twice as coarse as the others', and neither it nor the phonons' meshes were tested.", "lab_check": "Our Hall coefficients missed their lab check, which was fixed beforehand for equal paths. In 15 nonmagnetic compounds at room temperature, two of them silicides and none an aluminide, the main method's differed from the measured ones by a median 59%, with one sign wrong, and 5 of 14 elements' signs were wrong too. For equal times the compounds' differed by 57%, with no sign wrong. With the phonons' own scattering they differed by 39%, with no sign wrong, in the 14 that gave a value. Most of the measurements are of films or were read off figures, and three doubtful ones were left out. Other studies of three of our worst misses, which we looked for only afterwards, differ from those used by up to tenfold and lie nearer to ours, so these figures may overstate our errors up to twofold.", "series": ["The Pd–Ti system: Hall coefficients"], "doubts": ["Some of these results are doubtful; see the notes after them."], "with_the_phonons'_scattering": "Its phonons weren't calculated, so its stability is unchecked too.", "Hall_coefficient_at_295_K_for_assumed_scattering_1e-10_m3_C": {"r²SCAN": {"equal_mean_free_paths": {"field along a": 0.41, "field along b": 1.71, "field along c": 0.688, "mean": 0.937}, "equal_relaxation_times": {"field along a": 1.58, "field along b": -1.98, "field along c": -5.64, "mean": -2.01}}, "PBEsol": {"equal_mean_free_paths": {"field along a": 0.092, "field along b": 0.939, "field along c": 0.325, "mean": 0.452}, "equal_relaxation_times": {"field along a": 1.41, "field along b": -1.94, "field along c": -5.14, "mean": -1.89}}, "LAK": {"equal_mean_free_paths": {"field along a": 0.357, "field along b": 2.5, "field along c": 0.669, "mean": 1.18}, "equal_relaxation_times": {"field along a": 1.56, "field along b": -2.28, "field along c": -6.35, "mean": -2.36}}, "HSE06": {"equal_mean_free_paths": {"field along a": 0.563, "field along b": 5.34, "field along c": 1.62, "mean": 2.51}, "equal_relaxation_times": {"field along a": 1.85, "field along b": -1.32, "field along c": -4.14, "mean": -1.2}}, "r²SCAN with spin–orbit coupling": {"equal_mean_free_paths": {"field along a": 0.301, "field along b": 1.78, "field along c": 0.694, "mean": 0.924}, "equal_relaxation_times": {"field along a": 1.61, "field along b": -1.96, "field along c": -5.52, "mean": -1.96}}}, "its_mean_for_equal_paths": {"sign": "All 5 methods with a value have it positive, though they share that assumption.", "range_across_methods_1e-10_m3_C": 2.06, "as_percent_of_their_mean_size": 170.0, "equal_times_give_the_opposite_sign_in": ["r²SCAN", "PBEsol", "LAK", "HSE06", "r²SCAN with spin–orbit coupling"]}, "by_band_in_r²SCAN_for_equal_paths": {"about": "The bands near the Fermi level, upwards in energy, but for those with next to no part. Two that a screw axis sticks together on a face of the zone count as one.", "bands": [{"percent_of_the_conductivity": 0.0, "part_of_the_mean_Hall_coefficient_1e-10_m3_C": 0.005}, {"percent_of_the_conductivity": 57.4, "part_of_the_mean_Hall_coefficient_1e-10_m3_C": 5.99}, {"percent_of_the_conductivity": 42.6, "part_of_the_mean_Hall_coefficient_1e-10_m3_C": -5.05}]}, "magnetoresistance": {"about": "The rise of the resistivity in a field, in % and to no finer than 0.001, for equal paths. It depends only on the field times the path. A mean is over fields and currents along x, y and z. These values have no lab check.", "transverse_mean": {"r²SCAN": {"100 T nm": 3.3, "1000 T nm": 75.0}, "PBEsol": {"100 T nm": 3.1, "1000 T nm": 73.0}, "LAK": {"100 T nm": 3.3, "1000 T nm": 75.0}, "HSE06": {"100 T nm": 3.3, "1000 T nm": 73.0}, "r²SCAN with spin–orbit coupling": {"100 T nm": 3.5, "1000 T nm": 76.0}}, "longitudinal_mean": {"r²SCAN": {"100 T nm": 1.8, "1000 T nm": 30.0}, "PBEsol": {"100 T nm": 1.7, "1000 T nm": 30.0}, "LAK": {"100 T nm": 1.8, "1000 T nm": 29.0}, "HSE06": {"100 T nm": 2.0, "1000 T nm": 32.0}, "r²SCAN with spin–orbit coupling": {"100 T nm": 1.7, "1000 T nm": 29.0}}, "in_r²SCAN_at_100_T_nm": {"field along x": {"current along x": 1.9, "current along y": 3.5, "current along z": 4.1}, "field along y": {"current along x": 3.7, "current along y": 1.7, "current along z": 3.0}, "field along z": {"current along x": 3.2, "current along y": 2.2, "current along z": 1.7}}}, "Fermi_surface": {"r²SCAN": {"rho_lambda_1e-16_ohm_m2": {"along a": 21.8, "along b": 15.9, "along c": 14.4, "mean": 16.8}, "mean_speed_1e5_m_s": 3.16, "ballistic_conductance_1e15_S_m2": {"(001)": 0.486, "(100)": 0.379, "(010)": 0.461, "(110)": 0.456, "(101)": 0.482, "(011)": 0.483, "(111)": 0.477}}, "PBEsol": {"rho_lambda_1e-16_ohm_m2": {"along a": 20.8, "along b": 16.0, "along c": 13.9, "mean": 16.4}, "mean_speed_1e5_m_s": 2.94, "ballistic_conductance_1e15_S_m2": {"(001)": 0.499, "(100)": 0.392, "(010)": 0.46, "(110)": 0.457, "(101)": 0.496, "(011)": 0.491, "(111)": 0.485}}, "LAK": {"rho_lambda_1e-16_ohm_m2": {"along a": 23.1, "along b": 15.9, "along c": 14.8, "mean": 17.3}, "mean_speed_1e5_m_s": 3.17, "ballistic_conductance_1e15_S_m2": {"(001)": 0.469, "(100)": 0.362, "(010)": 0.455, "(110)": 0.449, "(101)": 0.465, "(011)": 0.471, "(111)": 0.465}}, "HSE06": {"rho_lambda_1e-16_ohm_m2": {"along a": 26.2, "along b": 15.7, "along c": 15.1, "mean": 17.9}, "mean_speed_1e5_m_s": 4.04, "ballistic_conductance_1e15_S_m2": {"(001)": 0.46, "(100)": 0.335, "(010)": 0.455, "(110)": 0.446, "(101)": 0.453, "(011)": 0.463, "(111)": 0.456}}, "r²SCAN with spin–orbit coupling": {"rho_lambda_1e-16_ohm_m2": {"along a": 22.2, "along b": 16.0, "along c": 14.6, "mean": 17.0}, "mean_speed_1e5_m_s": 3.12, "ballistic_conductance_1e15_S_m2": {"(001)": 0.475, "(100)": 0.372, "(010)": 0.456, "(110)": 0.451, "(101)": 0.473, "(011)": 0.476, "(111)": 0.47}}}, "at_0_K": {"Hall_coefficient_1e-10_m3_C": {"r²SCAN": {"equal_mean_free_paths": {"field along a": 0.11, "field along b": 1.06, "field along c": 1.44, "mean": 0.871}, "equal_relaxation_times": {"field along a": 2.01, "field along b": -1.37, "field along c": -4.76, "mean": -1.37}}}, "largest_change_of_a_component_with_finer_meshes_and_sheets_in_r²SCAN": {"equal_mean_free_paths": {"1e-10_m3_C": 0.005, "percent_of_the_largest_component": 0.3}, "equal_relaxation_times": {"1e-10_m3_C": 0.015, "percent_of_the_largest_component": 0.3}}}, "copper_calculated_likewise": {"Hall_coefficient_at_295_K_1e-10_m3_C": {"with_the_phonons'_scattering": {"r²SCAN": -0.399, "PBEsol": -0.389, "RPBE": -0.477}, "equal_mean_free_paths": {"r²SCAN": -0.357, "PBEsol": -0.358, "LAK": -0.35, "HSE06": -0.375}, "equal_relaxation_times": {"r²SCAN": -0.452, "PBEsol": -0.453, "LAK": -0.444, "HSE06": -0.472}}, "transverse_magnetoresistance_at_100_T_nm_percent": {"r²SCAN": 0.027, "PBEsol": 0.027, "LAK": 0.027, "HSE06": 0.028}}, "structure_in_r²SCAN": {"conventional_cell": {"lengths_A": [14.296, 4.6899, 4.5972], "angles_deg": [90.0, 90.0, 90.0]}, "primitive_vectors_A": [[7.148, -2.3449, 0.0], [7.148, 2.3449, 0.0], [0.0, 0.0, 4.5972]], "fractional_sites": [["Ti", 0.878, 0.338, 0.25], ["Ti", 0.122, 0.662, 0.75], ["Ti", 0.662, 0.122, 0.25], ["Ti", 0.338, 0.878, 0.75], ["Pd", 0.2958, 0.7042, 0.25], ["Pd", 0.7042, 0.2958, 0.75], ["Pd", 0.4763, 0.913, 0.25], ["Pd", 0.5237, 0.087, 0.75], ["Pd", 0.087, 0.5237, 0.25], ["Pd", 0.913, 0.4763, 0.75]]}, "notes_on_the_results": {"doubts": ["In HSE06 the program warned of a possible lower state, with a gap or unpaired spins, though true metals can get that warning too. None was searched for.", "The mean Hall coefficient's sign depends on the scattering: r²SCAN's for equal paths is the opposite of that for equal times, and so may be wrong.", "In r²SCAN its bands' parts of the mean Hall coefficient for equal paths nearly cancel, so unequal scattering could change even its sign.", "In PBEsol the Hall tensor's terms change sharply with energy, which our row of energies may not resolve, so at 295 K it may be 10% off or more."]}, "run_times": ["r²SCAN relaxation of the crystal, with a search for lower electronic states, in our DFT code (10 atoms): 274 s on 32 vCPUs (AMD EPYC).", "r²SCAN Fermi sheets at 295 K, with their orbits in a magnetic field, in our DFT code, in which at least one calculation stopped for want of memory: 183 s on 16 vCPUs (AMD EPYC 9755).", "r²SCAN Fermi sheets at 295 K, with their orbits in a magnetic field, in our DFT code (10 atoms): 42 s on 16 vCPUs (AMD EPYC 9R45).", "r²SCAN Fermi sheets at 0 K, with their orbits in a magnetic field, in our DFT code, 2 runs (10 atoms): 87 to 178 s each on 16 vCPUs (AMD EPYC 9755, Intel Xeon).", "PBEsol Fermi sheets at 295 K, with their orbits in a magnetic field, in our DFT code, in which at least one calculation stopped for want of memory: 213 s on 16 vCPUs (Intel Xeon).", "PBEsol Fermi sheets at 295 K, with their orbits in a magnetic field, in our DFT code (10 atoms): 77 s on 16 vCPUs (Intel Xeon).", "LAK Fermi sheets at 295 K, with their orbits in a magnetic field, in our DFT code, in which at least one calculation stopped for want of memory: 272 s on 16 vCPUs (Intel Xeon).", "LAK Fermi sheets at 295 K, with their orbits in a magnetic field, in our DFT code (10 atoms): 68 s on 16 vCPUs (Intel Xeon).", "HSE06 Fermi sheets at 295 K, with their orbits in a magnetic field, in our DFT code, in which at least one calculation stopped for want of memory: 210 s on 16 vCPUs (AMD EPYC 9R45).", "HSE06 Fermi sheets at 295 K, with their orbits in a magnetic field, in our DFT code (10 atoms): 138 s on 16 vCPUs (Intel Xeon).", "r²SCAN with spin–orbit coupling Fermi sheets at 295 K, with their orbits in a magnetic field, in our DFT code, in which at least one calculation stopped for want of memory: 363 s on 16 vCPUs (AMD EPYC).", "r²SCAN with spin–orbit coupling Fermi sheets at 295 K, with their orbits in a magnetic field, in our DFT code (10 atoms): 721 s on 16 vCPUs (Intel Xeon).", "r²SCAN Fermi sheets at 295 K, for the sum over their triangles, in our DFT code (10 atoms): 311 s on 16 vCPUs (AMD EPYC).", "PBEsol Fermi sheets at 295 K, for the sum over their triangles, in our DFT code, 2 runs (10 atoms): 138 to 357 s each on 16 vCPUs (Intel Xeon).", "LAK Fermi sheets at 295 K, for the sum over their triangles, in our DFT code, 2 runs (10 atoms): 59 to 358 s each on 16 vCPUs (AMD EPYC).", "HSE06 Fermi sheets at 295 K, for the sum over their triangles, in our DFT code (10 atoms): 159 s on 16 vCPUs (AMD EPYC).", "r²SCAN with spin–orbit coupling Fermi sheets at 295 K, for the sum over their triangles, in our DFT code, in which at least one calculation stopped for want of memory, 2 runs: 127 to 165 s each on 16 vCPUs (AMD EPYC).", "r²SCAN with spin–orbit coupling Fermi sheets at 295 K, for the sum over their triangles, in our DFT code, 2 runs (10 atoms): 159 to 909 s each on 32 vCPUs (AMD EPYC)."]}